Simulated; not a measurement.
{"formula": "AgW2O2F9", "space_group": "P2/c", "property": "spin–orbit splittings at the band edges", "method": {"name": "r²SCAN with spin–orbit coupling", "program": "dft", "known_error": "In our tests on 11 semiconductors with no atom heavier than tellurium, r²SCAN's split-off energies were typically 5% under the measured ones (in Carrier and Wei, arXiv:cond-mat/0403409), while its gaps are usually too narrow, and its spin splittings have had only one test against measurement (Sakano et al., arXiv:1205.3005)."}, "notes": ["The bands, and so the gap, were made self-consistent with spin–orbit coupling, with no atom moved.", "The crystal has an inversion, which with time reversal keeps every level twofold, so no band's spins are split.", "Coordinates of k are in the reciprocal axes of the conventional cell.", "The remaining notes are on the crystal's structure and ground state.", "r²SCAN+rVV10 puts Cu's and Ag's filled d levels too high, so such a compound's gap is typically 1 to 2 eV too narrow, and can close.", "With spin–orbit coupling a gap in r²SCAN+rVV10 is usually too narrow, so it needn't be nearer the real one than the gap without."], "structure": {"cell": {"a": 5.22, "b": 4.872, "c": 14.973, "beta": 104.08}, "sites": [["Ag", "2e", 0, 0.1601, 0.25], ["W", "4g", 0.3609, 0.2738, 0.6124], ["O", "4g", 0.2519, 0.3981, 0.5053], ["F", "2f", 0.5, 0.8959, 0.25], ["F", "4g", 0.1012, 0.4122, 0.6682], ["F", "4g", 0.1712, 0.0558, 0.1006], ["F", "4g", 0.3427, 0.0812, 0.9012], ["F", "4g", 0.4228, 0.4362, 0.3334]], "relaxed_in": "r²SCAN+rVV10", "starting_structure": "a guess, made by putting other elements into another crystal's structure, and relaxing or resizing it with learned potentials"}, "values": {"r²SCAN_gap_without_the_coupling_eV": 3.26, "r²SCAN_gap_with_the_coupling_eV": 3.05, "valence_top_at": "near k = (0.08, 0, 0.42)", "conduction_bottom_at": "zone-boundary point k = (0.5, 0.5, 0)", "valence_spin_splitting_meV": 0, "valence_spin_splitting_coefficient_α_eV_Å": 0, "conduction_spin_splitting_meV": 0, "conduction_spin_splitting_coefficient_α_eV_Å": 0}, "ground_state": {"method": "r²SCAN+rVV10", "program": "dft", "energy_above_hull_meV_per_atom": 0, "magnetic_order": "none"}, "notes_on_the_results": {"notes": ["Without the coupling, neither edge is a threefold level that lies clear of the other bands, so no split-off energy is given."]}, "run_times": {"this_property": ["r²SCAN single point (28 atoms, 32 k-points): 15 s on 4 vCPUs (AMD EPYC).", "r²SCAN single point (28 atoms, 112 k-points): 15 s on 16 vCPUs (AMD EPYC).", "r²SCAN single point with band energies, 2 runs (28 atoms, 32 k-points): 12 s (bands at 43 k-points) and 18 s (bands at 83 k-points) on 16 vCPUs (AMD EPYC).", "r²SCAN+SOC single point with band energies (28 atoms, 32 k-points, with a search for the band edges over many further k-points): 18 s on 16 vCPUs (AMD EPYC).", "Together these used 18 vCPU-minutes."]}}